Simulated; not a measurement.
{"formula": "Hf2Mo3Al4", "space_group": "Fmmm", "property": "optical response and colour of a metal", "method": {"name": "r²SCAN", "program": "dft", "known_error": "In our tests on 21 metals, its reflectance near 633 nm missed the measured one by 4 percentage points in the median, but by 19 to 28 in copper, TiN and AuAl₂, and in an earlier test by 38 in VN."}, "notes": ["The spectrum is that of independent particles, without local fields or spin–orbit coupling. The free electrons' damping isn't calculated, but taken as 0.1 eV. The transitions between bands are smeared by 0.1 eV, and their lifetimes, which would smooth peaks and dips, are left out.", "A reflectance is a flat surface's at normal incidence, and the colour is that of its mirror reflection in daylight. They and ε are means over polarisations. The film is free-standing and has that mean ε, and the sunlight is AM1.5G. The sphere is far smaller than the wavelength, and a value for a range is a mean over photon energy.", "The lowest plasmon is taken as the first energy at which ε₁ rises through zero with an ε₂ under 2, or under 5 if that zero is sharp. The strongest peak of energy loss can lie far higher. Over 8 eV ε₁ often grazes zero, so the plasmon can be many eV wide, and another zero could have counted. Its energy hasn't been tested against measurement."], "structure": {"cell": {"a": 5.187, "b": 9.185, "c": 13.098}, "sites": [["Hf", "8i", 0, 0, 0.3761], ["Mo", "4a", 0, 0, 0], ["Mo", "8e", 0.25, 0.25, 0], ["Al", "16m", 0, 0.159, 0.1748]], "relaxed_in": "r²SCAN", "starting_structure": "a calculated one from the Alexandria database"}, "values": {"unscreened_plasma_energy_of_free_electrons_eV": 4.15, "least_unscreened_plasma_energy_over_polarisations_eV": 3.63, "polarisation_of_plasmon_and_onset": "along a", "lowest_plasmon_eV": 18.63, "interband_onset_eV": null, "reflectance_percent": {"450 nm": 58, "550 nm": 55, "633 nm": 57, "650 nm": 57}, "permittivity_at_633_nm": {"ε1": 3.5, "ε2": 27}, "interband_ε2": {"0.5 eV": 59, "0.75 eV": 41, "1 eV": 35, "1.25 eV": 33, "1.5 eV": 31, "2 eV": 26, "3 eV": 20, "5 eV": 11}, "colour_CIELAB": {"L*": 80, "a*": 1, "b*": -2, "C*": 2}, "sunlight_absorbed_by_an_opaque_piece_percent": 40, "daylight_through_a_10_nm_film_percent": 17, "width_of_hyperbolic_range_eV": 0.0, "absorption_of_a_small_sphere_in_water_um2_per_um3": {"400 to 700 nm": 11, "700 to 1350 nm": 4.2}, "mean_interband_ε2_from_800_to_2500_nm": 38}, "ground_state": {"method": "r²SCAN", "program": "dft", "energy_above_hull_meV_per_atom": 109, "magnetic_order": "none"}, "notes_on_the_results": {"notes": ["The free electrons' plasma energy is 4.15 eV (4.4 along a, 4.3 along b and 3.6 along c). The plasmon is given for light polarised along a, where the crystal conducts best. That polarisation's ε₁ first rises through zero at 0.98 eV, but with an ε₂ of 31 that is too damped to count as a plasmon. The lowest zero that is sharp, or has little loss, is the plasmon at 18.63 eV.", "For light polarised along a, the ε₂ of the transitions between bands is already over 1 at 0.3 eV, the lowest energy that is looked at, so no onset is given. A clear window, in which it stays under 1 just above the plasmon, is looked for only where the plasmon lies under 5 eV.", "At 633 nm, by axis, ε is 7.4 + 29i along a, 3.7 + 26i along b and −0.55 + 24i along c.", "The absorption of a small sphere of it in water has no strong, clear peak between 0.5 and 5 eV, but rises to 49 μm² per μm³ by 5 eV. The sphere's plasmon needs ε₁ near −3.5 and a small ε₂.", "From 1.31 eV to 2.09 eV, ε₁ is negative for one polarisation and positive for another, and that is the widest of several such stretches. But to count as hyperbolic it has to be larger in size than ε₂ in both, and no such range is 0.05 eV wide. Within that stretch it comes nearest at 1.76 eV, where ε is 4.8 + 29i along a, 4.7 + 29i along b and −1.5 + 28i along c."]}, "run_times": {"this_property": ["r²SCAN single point with independent-particle optics (9 atoms, 480 k-points, 240-point k-mesh for the optics, 126 bands, k·p interpolation between the k-points): 73 s on 4 vCPUs (AMD EPYC)."]}}